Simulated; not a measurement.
{"formula": "NbFe2Pt", "space_group": "P4/mmm", "property": "magnetic ground state among collinear orders", "method": {"name": "r²SCAN", "program": "dft", "known_error": "On metals of V to Ni other than oxides and halides in our tests, it told rightly whether a magnet has a net moment or is an antiferromagnet in 82 of 96, made strong magnets' net moments 14% too large on average, and gave moments to 13 of 22 that have no magnetic order. Its competing phases and elements may have used any of our builds. Put on one zero, their energies agreed within 0.13 meV per atom in nine of ten, but about one magnetic run in fifty ended in another state."}, "notes": ["The moments are spins alone, and a site's is that within a sphere whose radius is about 0.4 of its atom's shortest bond.", "The values with spin–orbit coupling rest on a further run, with no atom moved and the spins started along c. All the others leave it out.", "Moments that are too large can reverse the polarisation's sign, as they do in iron.", "r²SCAN puts the magnetic metals Cr, Fe and Co too low in energy beside many of their compounds, so one that has been made can seem unstable, most of all where that element is among its competing phases.", "In our tests r²SCAN made most magnetic metals' net moments too large, a few by over half. A weak moment can be several times too large, and even a large one may not be real."], "caution": "Some of these results are doubtful; see the notes after them.", "structure": {"cell": {"a": 3.853, "c": 3.734}, "sites": [["Nb", "1a", 0, 0, 0], ["Fe", "2e", 0, 0.5, 0.5], ["Pt", "1c", 0.5, 0.5, 0]], "relaxed_in": "r²SCAN", "starting_structure": "a calculated one from the Alexandria database"}, "values": {"magnetic_order": "ferrimagnetic", "kind_of_order_is_decided_in_this_method": true, "net_moment_μB_per_formula_unit": 2.9, "magnetisation_T": 0.61, "site_moments_μB": {"Nb": -0.86, "Fe": 2.22, "Pt": -0.07}, "spin_polarisation_at_fermi_level_percent": -91, "with_spin_orbit": {"sizes_of_spin_moments_μB": {"Nb": 0.84, "Fe": 2.22}, "net_spin_moment_μB_per_formula_unit": 2.94}, "without_it_on_the_same_k_points": {"sizes_of_spin_moments_μB": {"Nb": 0.86, "Fe": 2.22}, "net_spin_moment_μB_per_formula_unit": 2.9}, "list_of_orders": [{"order": "the ground state's order (spins opposed in all of the Fe–Nb pairs at 2.68 Å, none of the Fe–Fe pairs at 2.72 Å and none at 3.73 Å)", "energy_meV_per_magnetic_atom": 0}, {"order": "spins opposed in all of the Fe–Fe pairs at 2.72 Å and all at 3.73 Å (no moment on Nb)", "energy_meV_per_magnetic_atom": 48}, {"order": "spins opposed in all of the Fe–Fe pairs at 2.72 Å and none at 3.73 Å (no moment on Nb)", "energy_meV_per_magnetic_atom": 51}]}, "ground_state": {"method": "r²SCAN", "program": "dft", "energy_above_hull_meV_per_atom": 159}, "notes_on_the_results": {"notes": ["By their coarse meshes of k-points, the list's energies can be several meV off.", "The polarisation is averaged over about 0.1 eV, and is negative since it favours the minority spin.", "This is the lowest state found from 13 collinear starts. The list's distances and energies, per Fe, are from rougher runs with fewer k-points, on the structure relaxed from parallel spins. Some spins of a parallel start turned over by themselves, so there is no relaxed parallel state to compare with. The list leaves out further states, from +66 up."]}}